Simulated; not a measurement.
{"formula": "Mn2Pd8Sb", "space_group": "C2/m", "property": "plasma frequency and Fermi velocity", "method": {"name": "r²SCAN", "program": "The DFT code and BoltzTraP2 26.3.1", "known_error": "In our tests on 28 metals, its plasma frequencies missed the measured ones by 13% in the median and were mostly too high, most of all in the magnets Fe and FeSn, at 1.7 and 2.6 times the measured."}, "notes": ["BoltzTraP2 interpolated the bands from 3588 irreducible k-points. The sums over the Fermi surface are at 300 K, without spin–orbit coupling. The plasma frequency is Drude's, unscreened. All electrons are taken to have one mean free path λ, which isn't calculated. Correlations that make electrons heavier are left out.", "These are the figures of the magnetic order that is given, and can change much with that order.", "The remaining notes are on the crystal's structure and ground state.", "r²SCAN can give a metal moments that are too large, or that the real one lacks, and can choose the wrong order."], "structure": {"cell": {"a": 14.094, "b": 4.054, "c": 6.113, "beta": 104.36}, "sites": [["Mn", "4i", 0.2774, 0, 0.3528], ["Pd", "4i", 0.096, 0, 0.4598], ["Pd", "4i", 0.1793, 0, 0.9172], ["Pd", "4i", 0.3504, 0, 0.7948], ["Pd", "4i", 0.4571, 0, 0.2667], ["Sb", "2a", 0, 0, 0]], "relaxed_in": "r²SCAN", "starting_structure": "a calculated one from the Alexandria database"}, "values": {"plasma_frequency_eV": 3.21, "rms_fermi_velocity_1e5_m_per_s": 4.22, "resistivity_times_mean_free_path_1e-16_ohm_m2": 21.9, "lowest_plasma_frequency_eV": 2.64, "highest_plasma_frequency_eV": 3.7, "resistivity_times_mean_free_path_along_best_axis_1e-16_ohm_m2": 17.0, "resistivity_times_mean_free_path_along_worst_axis_1e-16_ohm_m2": 32.5}, "ground_state": {"method": "r²SCAN", "program": "dft", "energy_above_hull_meV_per_atom": 18, "magnetic_order": "antiferromagnetic"}, "notes_on_the_results": {"notes": ["The plasma frequency is 3.70 eV at 6° from c, 3.19 along b and 2.64 at 6° from the normal to the bc plane, with a root mean square of 3.21. On their own k-mesh, these sums have 0.34 states per eV and atom at the Fermi level.", "The resistivity times λ is 17.0 × 10⁻¹⁶ Ω m² at 6° from c, 21.2 along b and 32.5 at 6° from the normal to the bc plane, with a harmonic mean of 21.9."]}, "run_times": {"this_property": ["r²SCAN single point with band energies, 34 runs (22 atoms, 252 k-points, spin-polarised): from 79 s (bands at 72 k-points) to 2.5 min (bands at 230 k-points) on 16 vCPUs (AMD EPYC), summing to 69 min.", "BoltzTraP2, band interpolation and Boltzmann transport, 4 runs (22 atoms, 24 bands): from 5 s (72 irreducible k-points) to 18 s (1,258 irreducible k-points) on 4 vCPUs (AMD EPYC), summing to 40 s.", "BoltzTraP2, band interpolation and Boltzmann transport (22 atoms, 24 bands, 3,588 irreducible k-points): 43 s on 32 vCPUs (AMD EPYC).", "Together these used 19 vCPU-hours."]}}